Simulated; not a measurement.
{"formula": "K2NiRh3F12", "space_group": "R-3m", "property": "electric field gradients and quadrupole couplings", "method": {"name": "r²SCAN+U (U = 2.4 eV on Ni)", "program": "our DFT code", "known_error": "In our tests on 74 crystals, none a known magnet or with a U, 83 quadrupole couplings lay typically 10% from the measured ones, but small ones can be far off, and in four salts with nearly degenerate d orbitals Fe's Mössbauer splittings were mostly 1.6 to 3 times too large."}, "notes": ["The gradients are for atoms at rest. Vzz is the tensor's principal value of largest size. A coupling is the size of eQVzz/h, for the isotope's tabulated quadrupole moment Q (Stone, IAEA, INDC(NDS)-0833, 2021). A site's number counts its element's sites in the structure's order.", "The gradient at Ni is less sure than the known error says. In our repeats of gradients over 0.3 × 10²¹ V/m² that passed our other checks, our DFT code's and VASP's sizes differed by over a quarter at 17 of 48 sites of Ni and 12 of 44 of Ir, against 4% of all others.", "The gradients are those of the magnetic state, whose order, uneven filling of the orbitals or slight distortion can give a site a gradient or an asymmetry that the structure's symmetry forbids. Where it makes a site's atoms differ, the largest is given. An NQR line leaves out the hyperfine field of that order, which would split it.", "The remaining notes are on the crystal's structure and ground state.", "r²SCAN+U can choose the wrong magnetic order, or give one to a crystal that really has none."], "caution": "Some of these results are doubtful; see the notes after them.", "structure": {"cell": {"a": 7.422, "c": 17.764}, "sites": [["K", "6c", 0, 0, 0.3363], ["Ni", "3a", 0, 0, 0], ["Rh", "9d", 0.5, 0, 0.5], ["F", "18h", 0.1323, 0.8677, 0.9423], ["F", "18h", 0.1309, 0.8691, 0.1986]], "relaxed_in": "r²SCAN+U (U = 2.4 eV on Ni)", "starting_structure": "a calculated one from the Alexandria database"}, "values": {"sites": {"K": {"Vzz_1e21_V_per_m2": 0.22, "asymmetry": 0.0, "Vzz_axis": "along c", "isotope": "39K", "quadrupole_coupling_size_MHz": 0.314, "highest_NQR_line_MHz": 0.157}, "Ni": {"Vzz_1e21_V_per_m2": 0.7, "asymmetry": 0.0, "isotope": "61Ni", "quadrupole_coupling_size_MHz": 2.75, "highest_NQR_line_MHz": 1.37}, "Rh": {"Vzz_1e21_V_per_m2": 4.53, "asymmetry": 0.08}, "F1": {"Vzz_1e21_V_per_m2": 13.8, "asymmetry": 0.48}, "F2": {"Vzz_1e21_V_per_m2": 15.4, "asymmetry": 0.55}}}, "ground_state": {"method": "r²SCAN+U", "program": "our DFT code", "energy_above_hull_meV_per_atom": 60, "magnetic_order": "ferromagnetic"}, "notes_on_the_results": {"notes": ["At Ni, Rh, F1 and F2, a coarser mesh of k-points may change the gradient by up to a quarter, or by 0.04 × 10²¹ V/m² where it is small.", "The remaining notes are on the crystal's structure and ground state.", "The electrons with a U may settle in several states, and this is the lowest that a search found in this cell.", "The ground state's Fermi level lies about 0.1 eV above a gap of about 1.0 eV, with 1 electron between them for every 18 atoms.", "The crystal comes out as a metal with its U, which suits insulators: a U favours moments, and an order of charges or orbitals that would open a gap can be missed."]}, "run_times": {"this_property": ["Our DFT code, r²SCAN+U single point with electric field gradients, 2 runs (18 atoms, spin-polarised): 26 s (7×7×7 k-mesh) and 2.0 min (9×9×9 k-mesh) on 16 vCPUs (Intel Xeon)."]}}